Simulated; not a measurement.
{"formula": "Cs2GeS3", "space_group": "C2/m", "property": "band gap", "method": {"name": "HSE06, without phonons or spin–orbit coupling, but for the values that name the coupling", "program": "dft", "known_error": "In our tests on 150 semiconductors to which it gave 1 to 4 eV, HSE06 missed the measured gap by 0.3 eV on average, and was up to about 1 eV too narrow in ionic ones."}, "notes": ["Coordinates of k are in the reciprocal axes of the conventional cell."], "values": {"band_gap_eV": 3.55, "gap_type": "indirect", "valence_top_at": "Γ", "conduction_bottom_at": "zone-boundary point k = (1, 0, −0.5)", "least_direct_gap_eV": 3.66, "least_direct_gap_at": "zone-boundary point k = (1, 0, −0.5)", "band_gap_with_spin_orbit_eV": 3.55}, "structure": {"cell": {"a": 13.686, "b": 7.159, "c": 9.911, "beta": 124.47}, "sites": [["Cs", "4i", 0.0798, 0, 0.3576], ["Cs", "4i", 0.2996, 0, 0.1834], ["Ge", "4i", 0.3847, 0, 0.8189], ["S", "4g", 0, 0.2659, 0], ["S", "4i", 0.2111, 0, 0.7753], ["S", "4i", 0.3913, 0, 0.6065]], "relaxed_in": "r²SCAN+rVV10", "starting_structure": "a calculated one from the Open Quantum Materials Database"}, "ground_state": {"method": "r²SCAN+rVV10", "program": "dft", "energy_above_hull_meV_per_atom": 0, "band_gap_eV": 2.81, "magnetic_order": "none"}, "notes_on_the_results": {"notes": ["Spin–orbit coupling doesn't change the gap in r²SCAN on this structure, and so is taken not to change HSE06's.", "The remaining notes are on the crystal's structure and ground state.", "The crystal's relaxation began in space group P-1 with 12 atoms in the primitive cell, and ended within 0.03 Å of the higher symmetry of space group C2/m."]}, "run_times": {"this_property": ["HSE06 single point with band energies (12 atoms, 36 k-points, bands at 7 k-points): 26 s on 32 vCPUs (Intel Xeon).", "r²SCAN single point (12 atoms, 36 k-points): 13 s on 4 vCPUs (Intel Xeon).", "r²SCAN single point (12 atoms, 120 k-points): 11 s on 16 vCPUs (Intel Xeon).", "r²SCAN single point with band energies, 3 runs (12 atoms, 36 k-points): from 7 s (bands at 30 k-points) to 12 s (bands at 105 k-points) on 16 vCPUs (Intel Xeon), summing to 28 s.", "r²SCAN+SOC single point with band energies (12 atoms, 36 k-points, with a search for the band edges over many further k-points): 19 s on 16 vCPUs (Intel Xeon).", "Together these used 30 vCPU-minutes.", "Of these, the runs added for a study of the band edges with spin–orbit coupling (methods run: r²SCAN, r²SCAN+SOC) used 16 vCPU-minutes.", "A calculation may also rest on runs that weren't added for it."]}}